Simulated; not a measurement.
{"formula": "Ti7Bi", "space_group": "I4/mmm", "property": "relaxed structure and formation energy", "method": {"name": "r²SCAN", "program": "our DFT code", "known_error": "On alloys and other crystals with few anions or none in our tests, it missed measured formation enthalpies by 0.05 eV per atom and volumes by 1.5% on average. Its competing phases and elements may have used any of our builds. Put on one zero, their energies agreed within 0.13 meV per atom in nine of ten, but about one magnetic run in fifty ended in another state."}, "notes": ["A learned potential took the relaxation's first steps, and DFT finished it. No distortion of lower symmetry was looked for, except any that an order of spins or orbitals brings, so the crystal may be unstable against one.", "The values with spin–orbit coupling rest on a further run, with no atom moved and the spins started along c. All the others leave it out. In our tests on six compounds, our DFT code and VASP differed by 0.01 eV per atom on average in the coupling's effect on the formation energy.", "The hull is built from a list of measured and predicted phases of these elements, in the same method. Most of those were relaxed by a learned potential and then loosely by DFT, which in a few left the potential's cell as it was.", "In our tests the cohesive energies of 22 transition metals missed by 0.4 eV per atom on average, and a compound carries its elements' errors in proportion.", "Without spin–orbit coupling, which lowers free atoms of Tl, Pb, Bi and Po, the cohesive energy is too high.", "The states at the Fermi level are averaged over about 0.1 eV.", "A label such as Ti1 counts that element's sites, in the structure's order.", "The formation energy is relative to ω-Ti (lower in r²SCAN than its usual form) and rhombohedral Bi.", "Our list of phases has no other structure of this formula, so none was compared.", "r²SCAN can give a metal moments that are too large, or that the real one lacks, and can choose the wrong order."], "caution": "Some of these results are doubtful; see the notes after them.", "structure": {"cell": {"a": 4.094, "c": 17.449}, "sites": [["Ti", "2a", 0, 0, 0], ["Ti", "4e", 0, 0, 0.2514], ["Ti", "8g", 0, 0.5, 0.1339], ["Bi", "2b", 0, 0, 0.5]], "relaxed_in": "r²SCAN", "before_relaxation": {"source": "a calculated one from the Alexandria database", "space_group": "I4/mmm", "cell": {"a": 4.091, "c": 17.43}, "sites": [["Ti", "2a", 0, 0, 0], ["Ti", "4e", 0, 0, 0.2514], ["Ti", "8g", 0, 0.5, 0.1336], ["Bi", "2b", 0, 0, 0.5]]}}, "values": {"formation_energy_eV_per_atom": -0.063, "energy_above_hull_meV_per_atom": 32, "cohesive_energy_eV_per_atom": 4.45, "band_gap_eV": 0.0, "states_at_fermi_level_per_eV_per_atom": 0.83, "unenhanced_sommerfeld_coefficient_mJ_per_K2_per_mol_of_atoms": 1.95, "density_g_per_cm3": 6.18, "volume_Å3_per_atom": 18.27, "magnetic_order": "antiferromagnetic", "kind_of_order_is_decided_in_this_method": true, "net_moment_μB_per_formula_unit": 0.0, "formation_energy_with_spin_orbit_eV_per_atom": -0.047, "band_gap_with_spin_orbit_eV": 0.0, "states_at_fermi_level_with_spin_orbit_per_eV_per_atom": 0.83, "dimensions_of_bonding": 3, "is_polar": false, "nearest_neighbours_Å": {"Ti–Ti": 2.86, "Ti–Bi": 2.89}, "neighbours": {"Ti1": "4 Bi at 2.89 Å and 8 Ti at 3.11 Å [cuboctahedron]", "Ti2": "12 Ti (4 at 2.86, 4 at 2.89 and 4 at 2.90 Å) [cuboctahedron]", "Ti3": "10 Ti at 2.86 to 3.11 Å and 2 Bi at 3.11 Å [cuboctahedron]", "Bi": "12 Ti (4 at 2.89 and 8 at 3.11 Å) [cuboctahedron]"}, "lowest_mixture_of_other_formulas": [{"formula": "Ti3Bi", "space_group": "C2/m", "share_of_atoms": 0.5, "formation_energy_eV_per_atom": -0.189, "structure_is_from": "our own calculations"}, {"formula": "Ti", "share_of_atoms": 0.5}], "energy_above_that_mixture_meV_per_atom": 32}, "notes_on_the_results": {"notes": ["The relaxed crystal is itself among the listed phases, one from Alexandria.", "In its magnetic order, a distortion strains the crystal by up to 0.2%, which is averaged out in the structure that is given."]}, "run_times": {"relaxation_and_ground_state": ["The learned potential PET-MAD, first guess at the structure, which DFT may not use (8 atoms): 13 s on 4 vCPUs (AMD EPYC).", "Our DFT code, r²SCAN single point, 7 runs: from 8 s (8 atoms, 243 k-points, light settings) to 34 s (8 atoms, 576 k-points, spin-polarised) on 4 vCPUs (Intel Xeon), summing to 2.2 min.", "Our DFT code, r²SCAN single point, 4 runs (16 atoms, spin-polarised): from 13 s (144 k-points, light settings) to 51 s (288 k-points) on 16 vCPUs (Intel Xeon), summing to 2.0 min.", "Our DFT code, r²SCAN relaxation, 2 runs (spin-polarised): 32 s (8 atoms, 243 k-points, 6 steps) and 42 s (16 atoms, 135 k-points, 5 steps) on 16 vCPUs (Intel Xeon).", "Our DFT code, r²SCAN single point with band energies (16 atoms, 288 k-points, bands at 225 k-points, spin-polarised): 73 s on 16 vCPUs (Intel Xeon).", "Our DFT code, r²SCAN single point with density of states (16 atoms, 80 k-points, 640-point k-mesh for the density of states, spin-polarised): 65 s on 16 vCPUs (Intel Xeon).", "Our DFT code, r²SCAN+SOC single point with density of states (16 atoms, 80 k-points, 640-point k-mesh for the density of states): 4.5 min on 16 vCPUs (Intel Xeon).", "Together these used 2.8 vCPU-hours."]}}